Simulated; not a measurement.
{"formula": "V4CrAl3", "space_group": "Pmmm", "property": "magnetic ground state among collinear orders", "method": {"name": "r²SCAN", "program": "dft", "known_error": "On metals of V to Ni other than oxides and halides in our tests, it told rightly whether a magnet has a net moment or is an antiferromagnet in 82 of 96, made strong magnets' net moments 14% too large on average, and gave moments to 13 of 22 that have no magnetic order. Its competing phases and elements may have used any of our builds. Put on one zero, their energies agreed within 0.13 meV per atom in nine of ten, but about one magnetic run in fifty ended in another state."}, "notes": ["The moments are spins alone, and a site's is that within a sphere whose radius is about 0.4 of its atom's shortest bond.", "A label such as V1 counts that element's sites, in the structure's order.", "r²SCAN puts the magnetic metals Cr, Fe and Co too low in energy beside many of their compounds, so one that has been made can seem unstable, most of all where that element is among its competing phases.", "Plain r²SCAN's moments in the antiferromagnetic metals that we tested were about right where the measured ones are large, but 1 to 2 μB too high where those are about 2 μB or less. Plain r²SCAN also gives moments, small or large, to many metals that have no magnetic order.", "r²SCAN's large moments on V made several metals' volumes over 5% too large in our tests."], "caution": "Some of these results are doubtful; see the notes after them.", "structure": {"cell": {"a": 3.387, "b": 4.079, "c": 8.315}, "sites": [["V", "2q", 0, 0, 0.2483], ["V", "2t", 0.5, 0.5, 0.2574], ["Cr", "1b", 0.5, 0, 0], ["Al", "1d", 0.5, 0, 0.5], ["Al", "1e", 0, 0.5, 0], ["Al", "1g", 0, 0.5, 0.5]], "relaxed_in": "r²SCAN", "starting_structure": "a calculated one from the Alexandria database"}, "values": {"magnetic_order": "antiferromagnetic", "kind_of_order_is_decided_in_this_method": true, "net_moment_μB_per_formula_unit": 0.0, "site_moments_μB": {"V1": [1.63, -1.63], "V2": [1.53, -1.53], "Cr": [2.6, -2.6], "Al2": [0.04, -0.04]}, "list_of_orders": [{"order": "the ground state's order (spins opposed in all of the V1–V2 pairs at 2.62 Å, all of the Cr–V1 pairs at 2.65 Å, none of the Cr–V2 pairs at 2.94 Å and all of the V2–V2 pairs at 4.17 Å)", "energy_meV_per_magnetic_atom": -31}, {"order": "spins opposed in all of the V1–V2 pairs at 2.62 Å, all of the Cr–V1 pairs at 2.65 Å, none of the Cr–V2 pairs at 2.94 Å and none of the V2–V2 pairs at 4.17 Å", "energy_meV_per_magnetic_atom": 0}, {"order": "spins opposed in all of the Cr–V2 pairs at 2.94 Å and none of the V2–V2 pairs at 4.17 Å (0.9 μB on only half of the V)", "energy_meV_per_magnetic_atom": 43}]}, "ground_state": {"method": "r²SCAN", "program": "dft", "energy_above_hull_meV_per_atom": 81}, "notes_on_the_results": {"notes": ["By their coarse meshes of k-points, the list's energies can be several meV off.", "Spins are opposed in all of the V1–V2 pairs at 2.65 Å and in all of the Cr–V1 pairs at 2.67 Å.", "This is the lowest state found from 37 collinear starts. The list's distances and energies, per V or Cr atom, are from rougher runs with fewer k-points, on the structure relaxed from parallel spins. With the two compared states relaxed and with the full k-points, this state lies 40 meV per V or Cr atom below the state that parallel spins led to. Some spins of a parallel start turned over by themselves, so there is no relaxed parallel state to compare with. The list leaves out further states, from +54 up."]}}